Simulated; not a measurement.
{"formula": "Tc", "space_group": "P6_3/mmc", "property": "relaxed structure and ground state", "method": {"name": "PBE", "program": "dft", "in_general": "The crystal is relaxed with density functional theory in a plane-wave PAW code, using PBE, a GGA functional, with spin. DFT starts from a learned potential's guess (PET-MAD or PET-OMat) where that lies near the starting structure, and from the starting structure too where the guess goes far. A few collinear magnetic orders are tried wherever a moment survives, and the relaxation keeps the starting symmetry unless such an order lowers it. All this is at 0 K, for perfectly ordered crystals, without zero-point energy, spin–orbit coupling, a Hubbard U or long-range dispersion forces."}, "notes": ["Technetium has no stable isotope, so this crystal is radioactive."], "values": {"volume_Å3_per_atom": 14.44, "density_g_per_cm3": 11.26, "formation_energy_eV_per_atom": 0.0, "band_gap_eV": 0.0, "magnetic_order": "none"}, "structure": {"cell": {"a": 2.752, "c": 4.402}, "sites": [["Tc", "2c", "1/3", "2/3", 0.25]], "relaxed_in": "PBE", "starting_structure": "a measured one from the Crystallography Open Database", "before_relaxation": {"space_group": "P6_3/mmc", "cell": {"a": 2.74, "c": 4.398}, "sites": [["Tc", "2c", "1/3", "2/3", 0.25]]}}, "measured": ["Measured at an unlisted temperature: a = 2.740 Å and c = 4.398 Å (Trzebiatowski and Rudzinski, Journal of the Less-Common Metals 6, 244, 1964; COD 1541062). The relaxed volume is 1.0% larger."], "notes_on_the_results": {"notes": ["Relaxed Tc: space group P6_3/mmc, 2 atoms in the primitive cell, 14.44 Å³ per atom, 11.26 g/cm³", "Neighbours: Tc has 12 Tc (6 at 2.71 and 6 at 2.75 Å) [anticuboctahedron].", "Formation energy: 0.000 eV per atom, from hcp Tc (space group P6_3/mmc).", "Magnetism: no moments. No lower state came from starting with parallel or opposed spins.", "Band gap (PBE): none, so it is a metal. The density of states at the Fermi level, averaged over about 0.1 eV, is 0.96 per eV per atom."]}, "run_times": {"this_calculation": ["PBE single point, 7 runs: from 1 s (2 atoms, 384 k-points, spin-polarised) to 15 s (2 atoms, 2,250 k-points, spin-polarised, light settings) on 4 vCPUs, summing to 39 s.", "PBE relaxation, 2 runs (2 atoms, 5 steps): 9 s (3,888 k-points) and 14 s (8,640 k-points) on 4 vCPUs (AMD EPYC).", "PBE single point with band energies (2 atoms, 1,764 k-points, bands at 502 k-points): 3 s on 4 vCPUs (AMD EPYC).", "Together these used 4.3 vCPU-minutes."]}}